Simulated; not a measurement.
{"formula": "Ca2AgAl7", "space_group": "P-4m2", "property": "Bader charges", "method": {"name": "r²SCAN, with Bader's analysis of the density", "program": "our DFT code", "known_error": "In our tests on over 100 crystals, our DFT code's and VASP's mean charges of an element differed by 0.01 e in the median, and by about 0.3 e at most, in perchlorates, where our DFT code's match a calculation with all the electrons."}, "notes": ["Sites are numbered by element in the order of the structure's list, and are given only where an element's atoms differ by 0.05 e or more.", "A Bader charge is not an oxidation state: in a salt it's usually smaller, and in an alloy it also counts how the atoms share the space.", "Our own script averages the atoms' charges, and gives any maximum of the density on a bond between two like atoms of a non-metal or metalloid to those atoms.", "Electrons between the atoms, as in an electride, count as an atom's unless the density has a maximum there."], "caution": "The crystal's structure or ground state is in some doubt; see the notes after the results.", "structure": {"cell": {"a": 4.265, "c": 11.407}, "sites": [["Ca", "2g", 0, 0.5, 0.2457], ["Ag", "1a", 0, 0, 0], ["Al", "1b", 0.5, 0.5, 0], ["Al", "1c", 0.5, 0.5, 0.5], ["Al", "1d", 0, 0, 0.5], ["Al", "2g", 0, 0.5, 0.6403], ["Al", "2g", 0, 0.5, 0.8649]], "relaxed_in": "r²SCAN", "starting_structure": "a calculated one from the Alexandria database"}, "values": {"mean_charges_e": {"Ca": 1.37, "Ag": -1.4, "Al": -0.19}, "charges_of_unlike_sites_e": {"Al1": 0.2, "Al2": -0.03, "Al3": -0.04, "Al4": -0.97, "Al5": 0.24}, "mean_basin_volumes_Å3": {"Ca": 14.9, "Ag": 27.5, "Al": 21.5}}, "ground_state": {"method": "r²SCAN", "program": "our DFT code", "energy_above_hull_meV_per_atom": 28, "magnetic_order": "none"}, "notes_on_the_results": {"notes": ["The remaining notes are on the crystal's structure and ground state.", "The crystal lies 28 meV per atom above another structure of this formula, one built by analogy with a form of Ca₂AuGa₇, in space group P4mm."]}, "run_times": {"this_property": ["Our DFT code, r²SCAN single point with Bader charges (10 atoms, 384 k-points): 30 s on 4 vCPUs (AMD EPYC)."]}}